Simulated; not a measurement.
{"formula": "Ba3CdTa2O9", "space_group": "P-3m1", "property": "point defect", "of": {"defect": "Ni on Ta's site"}, "method": {"name": "HSE06 supercell at one k-point, with the atoms held where r²SCAN left them after a search in PBEsol, and corrected for its size", "program": "VASP 6.6.1, with our DFT code for the band gap and the permittivities, and pydefect 0.10.1 for the correction", "known_error": "Twelve levels of V to Ni in five semiconductors, none an oxide or halide, lay 0.2 eV too near the valence band on average and up to 0.75."}, "notes": ["Charges from +3 to −4 were calculated, in a supercell of 90 atoms whose images lie 10.2 Å apart. There, at one mean-value k-point, away from Γ, VASP relaxed 36 defect structures with PBEsol, and then, with r²SCAN, the best at each charge that the defect held. A relaxation stops, often at its first step in the second functional, once it is predicted to gain under 4 meV more in the first or 8 meV in the second, and that gain is counted. One that runs out of steps may have up to 50 meV left. The size correction (after Kumagai and Oba) uses a static permittivity of 32 to 52 by axis.", "The remaining notes are on the crystal's structure and ground state.", "In a wide-gap oxide of Ti, V, Nb, Ta, Mo or W, the gap in r²SCAN is typically 0 to 15% below the measured edge of absorption, by our tests.", "With spin–orbit coupling a gap in r²SCAN is usually too narrow, so it needn't be nearer the real one than the gap without."], "caution": "Some of these results are doubtful; see the notes after them.", "structure": {"cell": {"a": 5.885, "c": 7.273}, "sites": [["Ba", "1a", 0, 0, 0], ["Ba", "2d", "1/3", "2/3", 0.3369], ["Cd", "1b", 0, 0, 0.5], ["Ta", "2d", "1/3", "2/3", 0.832], ["O", "3e", 0.5, 0, 0], ["O", "6i", 0.1767, 0.8233, 0.6864]], "relaxed_in": "r²SCAN", "starting_structure": "a calculated one from the Materials Project"}, "values": {"stable_charges": null, "transition_levels": null}, "ground_state": {"method": "r²SCAN", "program": "our DFT code", "energy_above_hull_meV_per_atom": 0, "magnetic_order": "none"}, "notes_on_the_results": {"notes": ["VASP then ran HSE06 on seven of the defect's structures and on the perfect cell, with the atoms held. Those are the states that were stable in r²SCAN or might become so, with any other spin that lay lowest in PBEsol but that neither of the two could hold, and the hybrid hasn't tested any other charge. The valence-band top is the perfect cell's highest level, moved by r²SCAN's step from its k-point to the true top, and the gap of 5.1 eV is HSE06's by our DFT code. These values leave out spin–orbit coupling, which narrows the ground state's gap by 0.14 eV.", "Its levels in HSE06 aren't settled, since not every run finished soundly.", "Counting from the valence-band top, the study from r²SCAN's energies, in the same gap, has (+2/+1) at 0.12 eV; (+1/−1) at 1.20 eV; (−1/−2) at 2.51 eV; (−2/−3) at 2.62 eV.", "These further numbers aren't settled. By HSE06's own states, at +1, 0, −1, −2 and −3, the metastable (0/−1) lies 1.00 eV above the valence-band top, (+1/−1) lies 1.28 eV above the valence-band top, (−1/−2) lies 1.89 eV above the valence-band top and (−2/−3) lies 2.04 eV above the valence-band top."]}, "run_times": {"this_property": ["Our DFT code, r²SCAN single point (15 atoms, 4×4×4 k-mesh): 4 s on 4 vCPUs (AMD EPYC 9R45).", "Our DFT code, HSE06 single point with band energies (15 atoms, 36 k-points, bands at 3 k-points): 76 s on 16 vCPUs (Intel Xeon).", "Our DFT code, r²SCAN single point with band energies (15 atoms, 100 k-points, bands at 4 k-points): 16 s on 4 vCPUs (Intel Xeon).", "Our DFT code, r²SCAN DFPT Γ-point phonons, permittivity and Born charges with their ground state (15 atoms, 4×4×4 k-mesh, further k-points of its own for the field's response): 34 s on 16 vCPUs (AMD EPYC).", "pydefect, finite-size charge corrections, 54 runs: 1 to 5 s each on 4 vCPUs, summing to 2.0 min.", "Its runs, timed or not, include those on the perfect crystal, and the semilocal search for the defect's structures."]}}